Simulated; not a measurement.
{"material": "amorphous As₂₁Se₇₉", "nominal_atomic_percent": {"As": 21.0, "Se": 79.0}, "how_its_cells_were_made": "A learned potential (a NEP) cooled 6 melts of about 100 atoms (starting temperature 1200 K) at 0.7 K/ps, under 0.3 GPa, and another, PET-MAD, annealed them. VASP, in r²SCAN+rVV10 without spin, then relaxed each glass's atoms and volume at 0 K. The melts were cooled under a load, which was chosen to bring six trial glasses near their measured densities. So fast a quench leaves more disorder than a real glass has, and the composition may really crystallise or unmix.", "cell": "Number 2 of 6. One cell's values scatter about the glass's.", "atoms_in_the_cell": {"As": 20, "Se": 77}, "structure": {"method": "A learned potential's quench, last relaxed in r²SCAN+rVV10 by our DFT code.", "cubic_cell_side_angstrom": 14.454, "positions_angstrom": {"As": [[8.18, 7.62, 10.52], [8.95, 7.12, 5.63], [9.79, 3.0, 8.65], [3.62, 9.67, 5.73], [1.06, 3.96, 9.22], [6.73, 2.32, 4.08], [2.17, 6.81, 1.32], [6.86, 12.24, 4.39], [7.68, 4.08, 10.79], [9.01, 0.38, 6.84], [3.34, 1.57, 6.37], [2.25, 1.83, 3.09], [12.17, 13.7, 11.79], [12.18, 9.08, 2.91], [2.81, 11.83, 0.53], [1.76, 7.4, 8.71], [13.83, 0.12, 0.6], [11.89, 5.45, 1.32], [8.31, 9.95, 6.56], [6.32, 6.64, 7.32]], "Se": [[1.8, 7.14, 11.93], [12.91, 7.04, 8.56], [12.36, 4.28, 11.25], [5.57, 1.38, 12.17], [11.86, 5.11, 7.56], [13.08, 10.37, 5.89], [0.93, 4.8, 1.9], [8.5, 4.27, 1.49], [7.77, 11.13, 11.25], [0.45, 11.78, 5.43], [2.99, 0.99, 0.92], [11.2, 8.61, 8.26], [10.57, 2.17, 6.48], [0.37, 9.46, 8.84], [4.22, 12.81, 7.4], [13.65, 4.26, 6.32], [2.68, 7.54, 6.5], [13.68, 12.66, 8.81], [6.37, 9.01, 7.68], [12.68, 13.93, 7.09], [10.27, 8.88, 10.39], [3.4, 7.95, 10.36], [8.75, 13.63, 3.75], [13.06, 1.44, 2.46], [9.7, 11.32, 0.17], [2.57, 5.1, 12.8], [3.75, 0.39, 4.28], [4.77, 13.07, 1.27], [7.64, 9.08, 12.41], [5.31, 3.67, 2.56], [3.99, 5.87, 0.06], [8.88, 3.41, 3.69], [6.33, 3.31, 6.26], [2.29, 14.24, 7.55], [5.19, 9.52, 1.71], [13.85, 4.87, 0.08], [2.71, 10.98, 11.34], [3.6, 6.99, 3.25], [3.15, 10.78, 7.8], [3.71, 4.73, 3.93], [11.08, 2.4, 10.61], [6.52, 11.42, 1.33], [5.62, 12.07, 11.88], [1.97, 10.54, 4.16], [8.62, 5.98, 7.76], [7.69, 0.29, 1.94], [9.55, 0.47, 0.51], [10.49, 3.69, 0.4], [1.09, 1.56, 14.11], [10.14, 8.53, 1.79], [12.26, 7.36, 4.7], [0.37, 0.43, 3.67], [3.04, 2.71, 9.77], [9.05, 13.26, 13.38], [5.63, 14.03, 10.61], [11.26, 7.41, 0.05], [8.88, 5.8, 12.0], [13.01, 11.77, 13.06], [7.69, 9.98, 4.21], [2.39, 12.81, 12.76], [12.33, 1.04, 13.41], [5.59, 5.27, 11.01], [14.21, 14.13, 10.56], [7.61, 2.42, 12.6], [11.89, 11.95, 0.66], [10.55, 12.94, 6.97], [11.4, 10.87, 4.32], [8.62, 0.97, 9.19], [6.76, 6.35, 4.96], [14.35, 2.49, 7.71], [0.06, 3.38, 11.33], [10.47, 5.89, 4.28], [7.35, 12.19, 6.83], [0.46, 9.98, 11.08], [3.86, 9.78, 14.23], [4.51, 4.44, 9.11], [5.57, 1.29, 7.24]]}}, "density": {"method": "The volume that VASP's r²SCAN+rVV10 gave after the learned potential's quench.", "known_error": "It was about 4% under the measured density in 32 chalcogenide glasses and films.", "g_per_cm3": 4.17}, "thermal_conductivity": {"method": "Calculated by the harmonic theory of Allen and Feldman, in r²SCAN+rVV10 without spin, by our plane-wave PAW DFT code. That relaxed the cell's atoms again at its volume, to 0.003 eV/Å, and found its force constants by perturbation theory, at 300 eV and Γ. They were interpolated to 4×4×4 wavevectors, with the long-ranged forces of the Born charges. A mode's diffusivity sums its couplings to the others by the heat flux, and we gave that sum's delta function a Gaussian's standard deviation of 0.36 meV, which is four spacings of the lower half of the modes. The modes have Bose–Einstein statistics, and the structure is frozen at every temperature. Anharmonicity, the long free paths of sound waves, any electrons' heat and a film's interfaces are left out.", "known_error": "It usually reads low, and it failed its check on changes. For about 35 chalcogenide glasses and films at room temperature, it gave a median of about 0.75 of the measured value, and 0.6 to 1.15 for eight in ten. Most bulk selenides read about 0.7, as did Ge₂Sb₂Te₅, the best-measured film, while one laboratory's films and two Te-rich glasses mostly read high. It followed the changes among bulk Ge–Ga–Se glasses, but among like tellurides it did worse than assuming none. Other temperatures are unchecked, and many such glasses soften or crystallise below 600 K.", "at_300_k_w_per_m_k": 0.137, "along_x_y_and_z_at_300_k_w_per_m_k": [0.148, 0.151, 0.113], "by_temperature_w_per_m_k": {"100 K": 0.124, "150 K": 0.131, "200 K": 0.135, "250 K": 0.136, "300 K": 0.137, "400 K": 0.138, "500 K": 0.139, "600 K": 0.139}}, "dielectric_response": {"method": "Perturbation theory in r²SCAN+rVV10 by our DFT code, on one shifted k-point, with the ions' part from the harmonic modes at Γ. One soft mode can dominate that part in a cell.", "known_error": "These weren't checked against measurements, and defect levels in a quenched cell's gap can inflate them. In 99 chalcogenide cells the electronic constant was a median 6% above that of a method in VASP, and the static one 9%.", "electronic_dielectric_constant": 7.52, "static_dielectric_constant": 9.54, "mean_born_charges_e": {"As": 1.64, "Se": -0.43}}, "run_times": ["r²SCAN+rVV10 relaxation, perturbation theory with a field and Allen–Feldman sums in our DFT code (97 atoms): 1,205 s on 16 vCPUs (AMD EPYC)."]}